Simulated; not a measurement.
{"formula": "NbNi5Pt6", "space_group": "Cmmm", "property": "orbital make-up of the electronic states", "method": {"name": "r²SCAN, with Löwdin's projections of the states", "program": "our DFT code", "known_error": "In our tests on 61 crystals, our DFT code and VASP agreed within 0.05 eV on a centre and 1 point on a share nine times in ten, but another choice of orbitals often changes a share by 10 to 60% of itself, and typically moves a centre by 0.1 eV, or by 0.3 for an early metal's d and 0.7 for a metal's p."}, "notes": ["Our DFT code projects the states on free atoms' orbitals, made orthogonal by Löwdin's method, and our own script averages over energy, so counts and shares are approximate.", "A shell's centre is the mean energy of the middle 80% of its filled states, over all its element's atoms, and its marks are the means around their 10% and 90% points. Its count includes its share of the bonds, so a formally empty shell has one too.", "Energies are from the Fermi level, and states are counted down to −12 eV, or −17 for Nb 4d. A shell may have gaps between its marks, so its centre is a mean and needn't be a level. Weight in a distant band can pull a mark far out, and the centre too.", "Densities of states are of both spins, and are converged to about 5%, except beside narrow peaks and in dips. Those at the Fermi level are averaged over about 0.1 eV, so beside a steep edge they take in its tail.", "The rest of the states lies in shells that aren't named, such as most elements' outer s, or in no orbital, as between the atoms. Most metals' empty p shells aren't projected on, so their neighbours' counts and shares take in part of that weight.", "These states are calculated without spin–orbit coupling, which would split Pt 5d.", "The remaining notes are on the crystal's structure and ground state.", "r²SCAN can give a metal moments that are too large, or that the real one lacks, and can choose the wrong order."], "values": {"filled_shells": {"Nb 4d": {"electrons_per_atom": 4.1, "centre_eV": -3.85, "lower_mark_eV": -6.5, "upper_mark_eV": -1.0}, "Ni 3d": {"electrons_per_atom": 8.8, "centre_eV": -1.94, "lower_mark_eV": -4.2, "upper_mark_eV": -0.6}, "Pt 5d": {"electrons_per_atom": 9.0, "centre_eV": -3.92, "lower_mark_eV": -6.1, "upper_mark_eV": -1.2}}, "states_at_the_fermi_level_per_eV_per_atom": 0.8, "mean_states_per_eV_per_atom_in_ranges_from_the_fermi_level": {"−1.5 to 0 eV": 1.46, "−0.3 to 0 eV": 0.86, "0 to 0.3 eV": 0.89, "0 to 1.5 eV": 0.64}, "shares_at_the_fermi_level_percent": {"Ni 3d": 58, "Pt 5d": 29, "Nb 4d": 4, "the rest": 9}, "states_at_the_fermi_level_per_eV_per_atom_of_its_element": {"Nb 4d": 0.34, "Ni 3d": 1.12, "Pt 5d": 0.47}}, "structure": {"cell": {"a": 3.849, "b": 11.504, "c": 7.374}, "sites": [["Nb", "2a", 0, 0, 0], ["Ni", "2d", 0, 0, 0.5], ["Ni", "4i", 0, 0.3331, 0], ["Ni", "4j", 0, 0.3399, 0.5], ["Pt", "4l", 0, 0.5, 0.2503], ["Pt", "8n", 0, 0.1687, 0.2551]], "relaxed_in": "r²SCAN", "starting_structure": "a calculated one from the Alexandria database"}, "ground_state": {"method": "r²SCAN", "program": "our DFT code", "energy_above_hull_meV_per_atom": 13, "magnetic_order": "ferromagnetic"}, "notes_on_the_results": {"notes": ["Within 1.5 eV of the Fermi level the density of states, per eV and atom and averaged over about 0.1 eV, is highest (2.01) at −1.45 eV. Within 1.5 eV of the Fermi level it is lowest (0.46) at +0.95 eV."]}, "run_times": {"this_property": ["Our DFT code, r²SCAN single point with density of states (12 atoms, 500 k-points, 2,916-point k-mesh for the density of states, spin-polarised): 2.6 min on 16 vCPUs (AMD EPYC)."]}}